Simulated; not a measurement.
{"formula": "Mg3NiAg2", "space_group": "P4/mmm", "property": "Bader charges", "method": {"name": "r²SCAN, with Bader's analysis of the density", "program": "our DFT code", "known_error": "In our tests on over 100 crystals, our DFT code's and VASP's mean charges of an element differed by 0.01 e in the median, and by about 0.3 e at most, in perchlorates, where our DFT code's match a calculation with all the electrons."}, "notes": ["A Bader charge is not an oxidation state: in a salt it's usually smaller, and in an alloy it also counts how the atoms share the space.", "Our own script averages the atoms' charges, and gives any maximum of the density on a bond between two like atoms of a non-metal or metalloid to those atoms.", "Electrons between the atoms, as in an electride, count as an atom's unless the density has a maximum there."], "caution": "The crystal's structure or ground state is in some doubt; see the notes after the results.", "values": {"mean_charges_e": {"Mg": 1.55, "Ni": -1.8, "Ag": -1.43}, "mean_basin_volumes_Å3": {"Mg": 6.0, "Ni": 25.0, "Ag": 28.3}}, "structure": {"cell": {"a": 3.139, "c": 10.109}, "sites": [["Mg", "1a", 0, 0, 0], ["Mg", "2g", 0, 0, 0.3557], ["Ni", "1d", 0.5, 0.5, 0.5], ["Ag", "2h", 0.5, 0.5, 0.1804]], "relaxed_in": "r²SCAN", "starting_structure": "a calculated one from the Alexandria database"}, "ground_state": {"method": "r²SCAN", "program": "our DFT code", "energy_above_hull_meV_per_atom": 34, "magnetic_order": "antiferromagnetic", "kind_of_order_is_decided_in_this_method": false}, "notes_on_the_results": {"notes": ["The remaining notes are on the crystal's structure and ground state.", "The magnetic order is undecided, since the lowest states are too close to rank with confidence. DFT often gives a metal weak moments that the real one lacks, so this one's may not be real."]}, "run_times": {"this_property": ["Our DFT code, r²SCAN single point with Bader charges (12 atoms, 484 k-points, spin-polarised): 21 s on 16 vCPUs (AMD EPYC)."]}}